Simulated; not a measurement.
{"formula": "Ti2Ni2SnSb", "space_group": "R3m", "property": "relaxed structure and formation energy", "method": {"name": "r²SCAN", "program": "dft", "known_error": "On alloys and other crystals with few anions or none in our tests, it missed measured formation enthalpies by 0.05 eV per atom and volumes by 1.5% on average. Its competing phases and elements may have used one too. Put on one zero, their energies agreed within 0.13 meV per atom in nine of ten, but about one magnetic run in fifty ended in another state."}, "notes": ["A learned potential took the relaxation's first steps, and DFT finished it. No distortion of lower symmetry was looked for, except any that an order of spins or orbitals brings, so the crystal may be unstable against one.", "The values with spin–orbit coupling rest on a further run, with no atom moved. All the others leave it out.", "The hull is built from a list of measured and predicted phases of these elements, in the same method. Most of those were relaxed by a learned potential and then loosely by DFT, which in a few left the potential's cell as it was.", "In our tests the cohesive energies of 22 transition metals missed by 0.4 eV per atom on average, and a compound carries its elements' errors in proportion.", "The states at the Fermi level are averaged over about 0.1 eV.", "A label such as Ti1 counts that element's sites, in the structure's order.", "r²SCAN puts grey tin, the reference for Sn, about 0.1 eV per atom too far below white tin, the metal (against the real difference in Mehl et al., arXiv:2010.07168). So a metal's formation energy can be about 0.1 eV too high for each Sn atom, as our fit to measured intermetallics also finds, with a wide scatter. That changes its energy above the hull only where elemental Sn is a competing phase."], "structure": {"cell": {"a": 4.177, "c": 20.449}, "sites": [["Ti", "3a", 0, 0, 0], ["Ti", "3a", 0, 0, 0.4969], ["Ni", "3a", 0, 0, 0.1243], ["Ni", "3a", 0, 0, 0.6223], ["Sn", "3a", 0, 0, 0.7484], ["Sb", "3a", 0, 0, 0.2483]], "relaxed_in": "r²SCAN", "before_relaxation": {"source": "a calculated one, made by putting other elements into a structure from the Materials Project or the Crystallography Open Database and relaxing it with the learned potential PET-OMat", "space_group": "R3m", "cell": {"a": 4.211, "c": 20.495}, "sites": [["Ti", "3a", 0, 0, 0], ["Ti", "3a", 0, 0, 0.4985], ["Ni", "3a", 0, 0, 0.1243], ["Ni", "3a", 0, 0, 0.6237], ["Sn", "3a", 0, 0, 0.7496], ["Sb", "3a", 0, 0, 0.2491]]}}, "values": {"formation_energy_eV_per_atom": -0.582, "energy_above_hull_meV_per_atom": 13, "cohesive_energy_eV_per_atom": 4.66, "band_gap_eV": 0.0, "states_at_fermi_level_per_eV_per_atom": 0.57, "unenhanced_sommerfeld_coefficient_mJ_per_K2_per_mol_of_atoms": 1.35, "density_g_per_cm3": 7.31, "volume_Å3_per_atom": 17.16, "magnetic_order": "none", "formation_energy_with_spin_orbit_eV_per_atom": -0.58, "band_gap_with_spin_orbit_eV": 0.0, "states_at_fermi_level_with_spin_orbit_per_eV_per_atom": 0.57, "dimensions_of_bonding": 3, "is_polar": true, "nearest_neighbours_Å": {"Ni–Sb": 2.54, "Ti–Ni": 2.54, "Ni–Sn": 2.56}, "neighbours": {"Ti1": "4 Ni (1 at 2.54 and 3 at 2.58 Å), 3 Sn at 2.93 Å and 3 Sb at 2.97 Å", "Ti2": "4 Ni (3 at 2.54 and 1 at 2.57 Å), 3 Sn at 2.94 Å and 3 Sb at 2.97 Å", "Ni1": "1 Sb at 2.54 Å, 4 Ti at 2.54 Å and 3 Sn at 2.56 Å", "Ni2": "3 Sb at 2.55 Å, 4 Ti (1 at 2.57 and 3 at 2.58 Å) and 1 Sn at 2.58 Å", "Sn": "4 Ni (3 at 2.56 and 1 at 2.58 Å) and 6 Ti (3 at 2.93 and 3 at 2.94 Å)", "Sb": "4 Ni (1 at 2.54 and 3 at 2.55 Å) and 6 Ti at 2.97 Å"}, "lowest_mixture_of_other_formulas": [{"formula": "TiNiSn", "space_group": "F-43m", "share_of_atoms": 0.5, "formation_energy_eV_per_atom": -0.581, "structure_is_from": "the Materials Project"}, {"formula": "Ti3Ni4Sb4", "space_group": "I-42m", "share_of_atoms": 0.383, "formation_energy_eV_per_atom": -0.629, "structure_is_from": "OQMD"}, {"formula": "Ti10NiSb5", "space_group": "I422", "share_of_atoms": 0.088, "formation_energy_eV_per_atom": -0.568, "structure_is_by_analogy": true}, {"formula": "TiNi3", "space_group": "P6_3/mmc", "share_of_atoms": 0.029, "formation_energy_eV_per_atom": -0.465, "structure_is_from": "the Materials Project"}], "energy_above_that_mixture_meV_per_atom": 13}, "notes_on_the_results": {"notes": ["The formation energy is relative to ω-Ti (lower in r²SCAN than its usual form), ferromagnetic fcc Ni, grey Sn and rhombohedral Sb.", "Another structure of this formula, one built by analogy with a form of Ti₂Ni₂GaSb, in space group I-42d, lies 3 meV per atom below the crystal, which counts as a tie, and has nearly the same volume.", "No lower state came from starting with parallel or opposed spins."]}, "run_times": {"relaxation_and_ground_state": ["r²SCAN single point, 10 runs: from 10 s (6 atoms, 392 k-points, light settings) to 35 s (12 atoms, 169 k-points, spin-polarised, light settings) on 4 vCPUs (AMD EPYC), summing to 3.0 min.", "r²SCAN single point, 2 runs (12 atoms, 196 k-points, spin-polarised, light settings): 22 to 25 s each on 16 vCPUs (AMD EPYC).", "r²SCAN relaxation (6 atoms, 392 k-points, 5 steps): 22 s on 4 vCPUs (AMD EPYC).", "r²SCAN single point with band energies (6 atoms, 500 k-points, bands at 213 k-points): 36 s on 4 vCPUs (AMD EPYC).", "r²SCAN single point with density of states (6 atoms, 196 k-points, 1,568-point k-mesh for the density of states): 19 s on 4 vCPUs (AMD EPYC).", "r²SCAN+SOC single point with density of states (6 atoms, 196 k-points, 1,568-point k-mesh for the density of states): 24 s on 16 vCPUs (AMD EPYC).", "Together these used 36 vCPU-minutes."]}}